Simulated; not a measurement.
{"what": "The least recoil energy that knocks SiH₂F off a surface, as in sputtering and in the ion step of plasma atomic layer etching", "surface": "Si(110), with one H on each top Si atom, then modified (added HF: 4 in the cell, or 3.2 per nm²)", "kick": "It's given to the group SiH₂F, led by its Si, along the outward normal. All its atoms get the same velocity, whereas a real collision usually hits one. Of a recoil of the Si alone, only 57% would be the motion of the group as a whole, so its threshold could be quite different.", "series": "Other records change the material, its ending, the modifier, its coverage, the kicked atoms or the angle.", "method": "Born–Oppenheimer molecular dynamics in plane-wave PAW DFT, with r²SCAN in VASP, a cutoff of 400 eV and no dipole correction. It has a shifted 2×2 mesh, Gaussian smearing of 0.08 eV, whose free energy it follows, and the PAW files F, H and Si.", "search": "The kicked atoms are given one common velocity, and the rest start still, at 0 K. Velocity Verlet moves them on VASP's forces, with no thermostat and a time step that keeps each move under about 0.1 Å. As bonds stretch, the electrons are solved again from spin-polarised starts, and a lower state is taken. A trial near the threshold then goes back to about where that state became the lower. The energy that it still gains is added to the outward motion of the kicked atoms and their ligands. A trial ends once the leading atom has turned back, or has come clear, with whatever it carries, by 2.5 Å more than the covalent radii's sum and at least 4 Å, or by 0.8 Å less once it's over the whole slab and pulled by under 0.2 eV/Å. One that does neither in 1.6 ps or 700 steps, or that nears the slab's next image, counts as not leaving. One that is clear counts as leaving if it has energy to spare. That is its kinetic energy along the normal, less the binding that remains and the numerical drift of the total energy, of which a hot molecule, or one with atoms that weren't kicked, is charged only its rise's share. The binding comes from the slab and the fragment calculated apart, each neutral and as it stands. Kicks are tried until one that takes it off and one that doesn't lie within 6%. That assumes that a stronger kick never does less, which can fail where the atom runs into others or can take them with it. Where that seemed likely, a weaker kick was tried too.", "limits": "This is one site and one direction, and counts only the first flight. What leaves is taken to be neutral, and the electrons stay in their lowest state that was found. Their total spin is free to change, which a real flight may be too quick for, and would then cost more. There are no vibrations, which would spread the threshold, and no spin–orbit coupling, which would lower it for a heavy open-shell atom. It isn't the ion energy at which sputtering begins, since an ion passes on only part of its energy, and that has to be turned outwards.", "check_against_measurements": "Three thresholds in r²SCAN were checked against electron-beam damage. A threshold's largest part is the energy to free an atom, which was checked by 24 elements' cohesive energies, without zero-point or spin–orbit terms. In r²SCAN those are a mean of 0.36 eV (6%) off, and the differences between elements 0.51 eV (25%), of which 94% have the right sign. The three thresholds meet the marks that were set beforehand, but those differences miss theirs, of 20%, so a comparison between elemental solids is rough. Si's own cohesive energy is 4.67 eV, 0.2% over its sublimation enthalpy at 298 K (CODATA, 1989). Its bonds to other elements weren't checked.", "slab": "F₄H₂₈Si₆₀, over 125 Å². The slab was cut from the bulk crystal, with 5 atomic layers and an H-capped back. The lowest layer and its H are held. The modified layer is the lowest, in r²SCAN+rVV10 in our DFT code, of those that learned potentials proposed after 7,045 trial structures. A plasma leaves a layer that is less ordered, and often thicker. Its lattice is r²SCAN+rVV10's, from our DFT code. Its free atoms were relaxed in r²SCAN in VASP, to a largest force of 0.03 eV/Å.", "threshold_in_r²SCAN": {"eV": 5.04, "between_eV": [5.024, 5.3], "found": "where the spare energy vanishes, by interpolation", "the_Si_leaves_just_above_it_as": "SiH₂F", "ratio_to_the_frozen_removal_energy": 1.66}, "the_kicked_atoms": {"about": "In r²SCAN, before the kick. Bonds are judged by distance, up to 1.25 times the covalent radii's sum, but none is counted between a compound's cations, and only one for an H on a non-metal. Bader's charges scatter by about 0.1 e between like atoms, and divide a bond between the host's own atoms unreliably.", "kicked_mass_Da": 49.1, "depth_of_the_Si_under_the_highest_atom_Å": 0.95, "bonds_to_the_rest_Å": {"Si–Si": [2.35]}, "bonds_within_the_group_Å": {"Si–H": [1.48, 1.48], "Si–F": [1.62]}, "Bader_charges_e": {"the_kicked_Si": 2.02, "the_whole_group": -0.09, "mean_of_the_atoms_that_hold_it": {"Si": 0.65}}, "the_slab's_gap_on_these_k_points_eV": 2.14}, "frozen_removal_energy": {"about": "The energy to take the kicked atoms far away with every atom frozen, theirs and the slab's, as single points on the r²SCAN structure. The slab and the free atoms are each neutral, and each the lowest that a few starting spins led to. The other methods start from r²SCAN's electronic states, and only rVV10 has long-range dispersion. Nothing relaxes, so it's more than a desorption energy.", "eV": {"r²SCAN": 3.03, "r²SCAN+rVV10": 3.21, "PBEsol": 3.14, "RPBE": 2.65, "HSE06": 3.02}, "the_methods": "agree that it costs energy", "spread_eV": 0.56, "spread_%_of_r²SCAN's": 18.6, "moments_in_r²SCAN_μB": {"free SiH₂F": 1, "the slab that is left": 1.0}}, "trials_in_r²SCAN": [{"kick_eV": 4.548, "outcome": "the Si turned back", "after_fs": 156, "steps_calculated": 104, "highest_rise_of_the_group's_centre_Å": 2.62, "drift_of_the_total_energy_%_of_the_kick": 1.2}, {"kick_eV": 5.024, "outcome": "SiH₂F comes clear, but would fall back", "after_fs": 172, "steps_calculated": 145, "highest_rise_of_the_group's_centre_Å": 3.29, "kinetic_energy_along_the_normal_eV": 0.08, "binding_that_remains_eV": 0.08, "spare_eV": -0.02, "gained_by_changes_of_spin_state_eV": 0.04, "drift_of_the_total_energy_%_of_the_kick": 1.2}, {"kick_eV": 5.3, "outcome": "SiH₂F leaves", "after_fs": 153, "steps_calculated": 132, "highest_rise_of_the_group's_centre_Å": 3.57, "kinetic_energy_along_the_normal_eV": 0.39, "binding_that_remains_eV": 0.04, "spare_eV": 0.34, "gained_by_changes_of_spin_state_eV": 0.03, "drift_of_the_total_energy_%_of_the_kick": 0.9}, {"kick_eV": 5.685, "outcome": "SiH₂F leaves", "after_fs": 138, "steps_calculated": 116, "highest_rise_of_the_group's_centre_Å": 3.81, "kinetic_energy_along_the_normal_eV": 0.86, "binding_that_remains_eV": 0.02, "spare_eV": 0.83, "gained_by_changes_of_spin_state_eV": 0.03, "drift_of_the_total_energy_%_of_the_kick": 0.8}], "the_slowest_flight_that_left": {"about": "In r²SCAN, after the kick of 5.3 eV. The rise, the kinetic energy and the pull are along the normal, for the centre of mass of the kicked atoms with any ligands that hung on them, less any that have broken away. Their moment is that within the PAW spheres, which hold only part of it.", "columns": ["fs", "rise_Å", "kinetic_energy_eV", "the_cell's_potential_energy_eV", "pull_back_eV_per_Å", "moment_μB"], "rows": [[11.8, 0.53, 4.65, 0.61, 1.89, 0.0], [23.8, 1.01, 3.66, 1.33, 2.06, 0.0], [38.8, 1.53, 2.62, 1.91, 1.89, 0.0], [55.3, 2.01, 1.74, 2.45, 1.77, 0.0], [77.8, 2.52, 0.92, 3.26, 1.42, 0.0], [109.3, 3.01, 0.47, 4.04, 0.36, 0.33], [148.3, 3.52, 0.39, 3.76, 0.08, 0.39]], "hardest_pull_eV_per_Å": 2.11, "at_a_rise_of_Å": 0.95, "as_SiH₂F_comes_clear": {"angle_from_the_normal_deg": 41, "kinetic_energy_of_its_sideways_motion_eV": 0.3, "kinetic_energy_of_its_rotation_and_vibration_eV": 0.2, "kinetic_energy_of_the_slab_eV": 0.76, "largest_move_of_an_atom_of_the_slab_Å": 1.84}}, "tests_of_the_method": {"The frozen removal energy in r²SCAN on a Γ-centred 3×3 mesh": {"eV": 3.03, "difference_eV": 0.0, "difference_%": 0.0}}, "structure": {"about": "In Å, with atoms counted from 0.", "cell": [[11.531, 0.0, 0.0], [0.0, 10.872, 0.0], [0.0, 0.0, 25.9]], "symbols": ["Si", "Si", "Si", "Si", "Si", "Si", "Si", "Si", "Si", "Si", "Si", "Si", "H", "H", "H", "H", "H", "H", "H", "H", "H", "H", "H", "H", "Si", "Si", "Si", "Si", "Si", "Si", "Si", "Si", "Si", "Si", "Si", "Si", "Si", "Si", "Si", "Si", "H", "Si", "Si", "Si", "Si", "Si", "Si", "Si", "Si", "Si", "Si", "Si", "Si", "Si", "Si", "Si", "Si", "Si", "H", "F", "F", "Si", "Si", "Si", "Si", "Si", "Si", "Si", "H", "H", "H", "H", "F", "Si", "Si", "H", "Si", "H", "H", "Si", "Si", "Si", "H", "Si", "Si", "H", "H", "H", "H", "H", "F", "H"], "positions": [[9.609, 4.077, 3.214], [9.609, 9.513, 3.214], [1.922, 4.077, 3.214], [1.922, 9.513, 3.214], [5.766, 4.077, 3.214], [5.766, 9.513, 3.214], [7.687, 0.0, 3.214], [7.687, 5.436, 3.214], [0.0, 0.0, 3.214], [0.0, 5.436, 3.214], [3.844, 0.0, 3.214], [3.844, 5.436, 3.214], [9.609, 3.203, 2.0], [9.609, 8.639, 2.0], [1.922, 3.203, 2.0], [1.922, 8.639, 2.0], [5.766, 3.203, 2.0], [5.766, 8.639, 2.0], [7.687, 0.874, 2.0], [7.687, 6.31, 2.0], [0.0, 0.874, 2.0], [0.0, 6.31, 2.0], [3.844, 0.874, 2.0], [3.844, 6.31, 2.0], [0.0, 6.792, 5.14], [3.842, 6.801, 5.116], [7.692, 6.793, 5.131], [9.615, 2.719, 5.128], [1.918, 2.721, 5.128], [5.765, 2.711, 5.117], [1.928, 9.532, 7.036], [5.756, 9.51, 7.024], [9.613, 9.506, 7.053], [0.004, 5.442, 7.078], [3.849, 5.452, 7.035], [7.68, 5.406, 7.035], [1.94, 8.192, 8.958], [5.785, 8.168, 8.947], [9.567, 8.08, 8.921], [11.507, 6.613, 12.976], [3.899, 6.319, 12.063], [-0.001, 12.226, 5.14], [3.841, 12.238, 5.116], [7.692, 12.23, 5.131], [9.615, 8.155, 5.129], [1.92, 8.157, 5.128], [5.765, 8.147, 5.117], [1.929, 14.967, 7.039], [5.756, 14.946, 7.024], [9.614, 14.94, 7.054], [0.003, 10.879, 7.077], [3.848, 10.889, 7.035], [7.678, 10.843, 7.034], [3.855, 6.824, 8.946], [7.66, 6.743, 8.951], [0.025, 6.831, 8.996], [3.891, 16.332, 10.844], [7.468, 16.529, 11.028], [7.002, 17.57, 11.984], [1.35, 6.749, 13.763], [10.908, 8.083, 12.848], [0.026, 1.382, 9.002], [2.009, 4.111, 10.871], [0.156, 10.962, 10.962], [1.937, 13.622, 8.958], [11.567, 12.128, 12.994], [2.002, 9.554, 10.869], [0.152, 16.377, 10.934], [-1.041, 15.519, 10.978], [12.886, 12.329, 13.635], [2.046, 14.123, 12.088], [2.055, 8.684, 12.079], [10.52, 5.838, 13.947], [7.662, 1.309, 8.95], [3.891, 10.892, 10.841], [9.437, 8.885, 10.16], [9.573, 13.512, 8.92], [8.732, 15.986, 11.566], [8.738, 10.557, 11.564], [3.857, 1.388, 8.946], [5.766, 4.085, 10.869], [7.471, 11.094, 11.026], [-1.022, 10.081, 10.981], [5.786, 13.604, 8.947], [5.769, 9.52, 10.869], [5.683, 14.117, 12.096], [9.436, 14.317, 10.157], [3.903, 11.754, 12.06], [10.677, 11.389, 13.921], [5.687, 8.682, 12.097], [10.902, 13.582, 12.764], [7.003, 12.134, 11.983]], "held_atoms": [0, 1, 2, 3, 4, 5, 6, 7, 8, 9, 10, 11, 12, 13, 14, 15, 16, 17, 18, 19, 20, 21, 22, 23], "kicked_atoms": [65, 69, 88, 90], "direction_of_the_kick": [0, 0, 1], "moves_of_over_0.2_Å_by_the_end_of_the_trial_at_5.3_eV": {"Si 30": [-0.07, 0.05, 0.22], "Si 36": [-0.1, 0.15, 0.33], "Si 50": [-0.04, 0.11, 0.33], "Si 53": [-0.11, 0.12, 0.13], "Si 61": [-0.09, 0.07, 0.4], "Si 63": [0.18, 0.42, 0.52], "Si 65": [0.09, -0.43, 2.91], "Si 66": [-0.11, 0.14, 0.42], "H 69": [-0.71, -1.94, 1.8], "H 71": [0.01, 0.16, 0.41], "H 75": [0.26, 0.08, 0.07], "Si 76": [-0.06, 0.06, 0.19], "H 78": [0.0, -0.2, -0.22], "H 82": [0.2, 1.17, 1.41], "H 86": [-0.24, 0.12, 0.11], "H 88": [-0.45, 0.45, 1.59], "F 90": [0.88, -1.83, 4.74], "H 91": [0.18, -0.11, 0.02]}}, "run_times": ["r²SCAN relaxation in VASP (92 atoms): 645 s on 32 vCPUs (AMD EPYC).", "single point in VASP (r²SCAN), 7 runs (88 to 92 atoms): 108 to 766 s each on 32 vCPUs (AMD EPYC, Intel Xeon).", "single points of a free atom or molecule in VASP, in several spin states (r²SCAN), 4 runs (4 atoms): 41 to 69 s each on 16 vCPUs (AMD EPYC, Intel Xeon).", "a leg of a r²SCAN trajectory in VASP, 9 runs (92 atoms): 1,122 to 6,072 s each on 32 vCPUs (AMD EPYC, Intel Xeon).", "single points in VASP (r²SCAN, r²SCAN+rVV10, PBEsol, RPBE), 2 runs (88 to 92 atoms): 168 to 259 s each on 32 vCPUs (AMD EPYC, Intel Xeon).", "single points of a free atom or molecule in VASP, in several spin states (r²SCAN, r²SCAN+rVV10, PBEsol, RPBE) (4 atoms): 78 s on 16 vCPUs (AMD EPYC).", "r²SCAN single point in VASP, with Bader's charges by critic2 (92 atoms): 163 s on 32 vCPUs (AMD EPYC).", "single points in VASP (r²SCAN, HSE06), 2 runs (88 to 92 atoms): 1,003 to 1,871 s each on 32 vCPUs (AMD EPYC).", "single points of a free atom or molecule in VASP, in several spin states (r²SCAN, HSE06) (4 atoms): 64 s on 16 vCPUs (AMD EPYC)."]}